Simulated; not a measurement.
{"formula": "LaAlO3", "space_group": "R-3c", "property": "effective masses", "method": {"name": "r²SCAN without spin–orbit coupling or phonons, as the bare bands' conductivity masses, averaged over each edge's carriers at 300 K", "program": "The DFT code and BoltzTraP2 26.3.1", "known_error": "In our tests against HSE06 with spin–orbit coupling, r²SCAN's mean masses were 8% off for the electrons of 12 semiconductors and 13% off for the holes of nine, which were mostly too light."}, "notes": ["A carrier's mass is the harmonic mean over directions.", "The distance to the next band is the least at one k-point, among the states within 0.1 eV of the edge.", "Coordinates of k are in the reciprocal axes of the conventional cell.", "The remaining notes are on the crystal's structure and ground state.", "The gap in r²SCAN is typically 20 to 30% too narrow, by our tests."], "values": {"electron_mass_mₑ": 0.77, "electron_masses_by_direction_mₑ": {"in the ab plane": 0.78, "along c": 0.76}, "electron_density_of_states_mass_mₑ": 1.2, "effective_density_of_conduction_states_at_300_K_per_cm3": 3.3e+19, "conduction_bottom_at": "Γ", "distance_to_the_next_conduction_band_eV": 0.0, "hole_mass_mₑ": 1.8, "hole_masses_by_direction_mₑ": {"in the ab plane": 1.9, "along c": 1.6}, "hole_density_of_states_mass_mₑ": 5.7, "effective_density_of_valence_states_at_300_K_per_cm3": 3.4e+20, "valence_top_at": "zone-boundary point k = (0, 0.5, 1)", "distance_to_the_next_valence_band_eV": 0.01}, "structure": {"cell": {"a": 5.368, "c": 13.11}, "sites": [["La", "6a", 0, 0, 0.25], ["Al", "6b", 0, 0, 0], ["O", "18e", 0.4704, 0, 0.25]], "relaxed_in": "r²SCAN", "starting_structure": "a measured one from the Crystallography Open Database"}, "ground_state": {"method": "r²SCAN", "program": "dft", "energy_above_hull_meV_per_atom": 0, "magnetic_order": "none"}, "notes_on_the_results": {"notes": ["Two bands meet at the conduction bottom."]}, "run_times": {"this_property": ["r²SCAN single point with band energies, 2 runs (10 atoms, 108 k-points): 5 s (bands at 65 k-points) and 6 s (bands at 7 k-points) on 4 vCPUs (Intel Xeon).", "r²SCAN single point with band energies, 4 runs (10 atoms, 108 k-points): from 3 s (bands at 289 k-points) to 3 s (bands at 320 k-points) on 16 vCPUs (AMD EPYC), summing to 12 s.", "BoltzTraP2, band interpolation and Boltzmann transport (10 atoms, 8 bands, 583 irreducible k-points): 41 s on 4 vCPUs (AMD EPYC).", "Together these used 6.7 vCPU-minutes."]}}